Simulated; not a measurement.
{"subject": "A step of wet etching: the Si–N bond of Si(OH)₃–NH₂, attacked in water by H₂PO₄⁻, with 3 further water molecules", "context": "The cluster is a free molecule that stands for one site of silicon nitride, with no lattice to hold it. The etchant is met in hot phosphoric acid. Clusters and etchants are crossed systematically, so this needn't be a workable etch, and one step's rate isn't a film's etch rate.", "cluster_smiles": "O[Si:1](O)(O)[NH2:2]", "etchant_smiles": "[O-:3]P(O)(O)=O", "numbered_atoms": "1 is the centre, 2 leaves it, and 3 or an atom like it attacks. Protons on N, O, S and halogens are free to move, so the names are of the starting forms.", "total_charge": -1, "method": {"search": "A learned potential (OrbMol-v2), with a correction for the solvent that we fitted to DFT, searched at random for the complexes, intermediates and saddles, with protons passing directly or by way of the other molecules. It kept only paths on which the named etchant breaks the named bond, though a water may bind the centre too, and which leave the cluster's other bonds whole. So an attack by another of the molecules, on another bond or on a capping group may be faster. Most of that search ran on a quicker network that we taught to copy the potential, which then refined the lowest. All structures are closed shells, so no path by way of radicals, or of the solid's own electrons and holes, was searched.", "structures_and_vibrations": "B3LYP-D4 in PySCF, in a C-PCM continuum of water with SMD's radii (but at least 2 Å for metals), then converged the lowest candidates, followed each saddle downhill to both its ends by relaxations in short steps, and gave the vibrations, by differences of its forces. Its basis is def2-SVP on H to F, and def2-TZVP on heavier atoms without the main groups' f functions, with diffuse functions on N, chalcogens and halogens. Every structure, vibration and energy here is from DFT or beyond. ", "energies": "Final energies are single points by PySCF, in the def2-TZVPD basis with density fitting, in SMD's continuum of water at 25 °C, with SMD18's radii for Br and I and at least 2 Å for each metal. Elements past Kr have def2's scalar-relativistic core potentials, and there is no other relativity, no spin–orbit coupling and no counterpoise correction. The second continuum is C-PCM, with 1.2 times the van der Waals radii (1.32 Å for H, and at least 2.4 Å for metals) and no surface tensions. The values in a vacuum are on the same structures. There most ions with two or more negative charges don't bind their last electrons, which only the basis holds in. CCSD(T) is a composite estimate of its basis limit in a vacuum, with ωB97M-V's solvation energy added: Hartree–Fock in quadruple zeta, MP2's correlation extrapolated from triple and quadruple zeta (both by PySCF), and Psi4's DLPNO-CCSD(T) less its local MP2 in triple zeta, with its normal cut-offs, but for a tight one on pairs and looser ones on triples. The bases are jun-cc-pV(n+d)Z for H, B to F and Al to Cl, cc-pwCVnZ for the d block, and aug-cc-pwCVnZ less its highest diffuse shell for the heavier p block, with core potentials from Cu on. The d block's outer cores and the heavier p block's d shells are correlated, and other cores are frozen. On 14 small reactions of ours, the local approximation was 0.014 eV (0.6% of their mean size) from canonical CCSD(T) on average, and at most 0.04 eV (3%), and bound every complex a little too weakly.", "charges_and_bond_orders": "Charges, Wiberg's bond orders (both in intrinsic atomic orbitals) and frontier levels are ωB97M-V's in SMD. Atoms are numbered by their lines in that point's own structure, and angles are in degrees.", "free_energies": "A free energy adds to each method's energy the zero-point and thermal terms of a rigid rotor and harmonic oscillator, with Grimme's free-rotor entropy for soft modes, at 1 mol/L. Each state is the lowest arrangement that was found for it, with no symmetry number or entropy of conformers, so values are for one bond. Changes of conformer and of hydrogen bonds, the moves of protons away from an intermediate's centre or within the reactants' and products' complexes, and a metal's uptake of water are all taken to be fast.", "barriers_and_rates": "The barrier is the largest rise in free energy along the path, from the separate reactants, their complex, or any intermediate that is reached before that rise's top. B3LYP-D4, with estimated thermal terms, judges which minima off the path are so reached. But where such a minimum seemed deep enough to raise the barrier, and its way in lay within about 30 kJ/mol of that top, ωB97M-V at 25 °C settles it for all methods. Every method's barrier is along the path that is lowest by ωB97M-V, which needn't be its own lowest. Rates are Eyring's, with no tunnelling or recrossing. The continuum is that of pure water at 25 °C at every temperature, which is a rough stand-in for a hot or concentrated bath, and its own entropy is counted in the energy. Bringing molecules together costs a gas's entropy here, so a barrier from the separate reactants probably grows too fast with temperature, by roughly 15 kJ/mol in 100 K, and these rates give no reliable activation energy."}, "known_errors": "These calculations missed their check against measurements, in every method. On 31 measured rates of molecules in water, ωB97M-V's barriers are 13 kJ/mol (17%) off on average, which is over a hundredfold in rate. It orders 49 of 53 clearly different pairs of molecules' rates rightly, but its differences are about as far off as the measured ones are large. Against 19 etch rates of Si, Ge and their compounds, each taken as one site's barrier, it's 27 kJ/mol (30%) off, and orders only 16 of 21 clear pairs rightly, so it doesn't predict selectivities. Its 22 activation energies are 30 kJ/mol (51%) too low on average. No molecule tested an oxidation, fluoride's attack on Si, or any bond of Si or Ge but Si–O, and nothing tested HfO₂, ZrO₂, a low-k film or any III–V compound but AlN. For Si–N bonds, ωB97M-V's barriers are 38 kJ/mol (40%) too low on average against six etch rates of silicon nitride, and they wrongly make it faster than silica in dilute HF. In our own tests, three new searches in place of the one, with an earlier and less thorough way of following them up, moved 102 barriers by 4 kJ/mol (6%) on average, 13 of them by over 10, and by at most 26. Converging and vibrating the structures again in a triple-zeta basis on every atom moved 21 smaller cases' barriers by 1.2 kJ/mol (1.4%) on average, and by at most 4. The forces leave out the grid's response. Adding it, on a finer grid, moved 34 structures' free energies by 0.3 kJ/mol on average (0.4% of a typical barrier), and by at most 3.", "separate_reactants": {"about": "The zero of every level is the cluster alone at 1 mol/L, and the etchant together with its waters at 1 mol/L, each in the continuum.", "cluster": {"centre": "Si2", "centre's_charge": 1.91, "centre's_neighbours": [{"atoms": "Si2–N1", "group": "NH₂, which leaves", "length_ang": 1.694, "bond_order": 0.83, "charge": -1.07, "hydrogen_bonds_accepted": 0}, {"atoms": "Si2–O3", "group": "OH", "length_ang": 1.649, "bond_order": 0.73, "charge": -0.92, "hydrogen_bonds_accepted": 0, "angle_from_the_leaving_atom": 118}, {"atoms": "Si2–O4", "group": "OH", "length_ang": 1.646, "bond_order": 0.74, "charge": -0.92, "hydrogen_bonds_accepted": 0, "angle_from_the_leaving_atom": 104}, {"atoms": "Si2–O5", "group": "OH", "length_ang": 1.644, "bond_order": 0.73, "charge": -0.92, "hydrogen_bonds_accepted": 0, "angle_from_the_leaving_atom": 111}], "highest_filled_eV": -10.012, "lowest_empty_eV": 0.642}, "etchant_with_its_waters": {"molecules": "H₂PO₄⁻ + 3 H₂O", "highest_filled_eV": -10.132}}, "mechanism": "associative: the centre takes a new group, and the bond breaks afterwards", "lowest_path_found": [{"point": "the reactants' complex", "molecules": "SiH₅NO₃ + H₂PO₄⁻ + 3 H₂O", "free_energy_at_25_C_kJ_per_mol": {"ωB97M-V": 11.6, "PBE0-D3(BJ)": -1.2, "r²SCAN-D4": -4.5, "LC-ωPBE-D3(BJ)": 7.5, "ωB97M-V in C-PCM": 10.7}, "energy_without_thermal_terms_by_ωB97M-V_kJ_per_mol": -57.7, "centre": "Si2", "centre's_charge": 1.89, "centre's_neighbours": [{"atoms": "Si2–N5", "group": "NH₃, which leaves", "length_ang": 1.854, "bond_order": 0.5, "charge": -0.81, "hydrogen_bonds_accepted": 0}, {"atoms": "Si2–O1", "group": "O", "length_ang": 1.573, "bond_order": 1.0, "charge": -1.07, "hydrogen_bonds_accepted": 2, "angle_from_the_leaving_atom": 107}, {"atoms": "Si2–O3", "group": "OH", "length_ang": 1.627, "bond_order": 0.77, "charge": -0.95, "hydrogen_bonds_accepted": 0, "angle_from_the_leaving_atom": 104}, {"atoms": "Si2–O4", "group": "OH", "length_ang": 1.639, "bond_order": 0.75, "charge": -0.91, "hydrogen_bonds_accepted": 0, "angle_from_the_leaving_atom": 104}]}, {"point": "saddle 1", "what": "Between the two ends of its descents, Si2–O8 forms.", "unstable_mode_per_cm": "54i", "that_mode_mostly_changes": ["Si2–O8"], "free_energy_at_25_C_kJ_per_mol": {"ωB97M-V": 22.0, "PBE0-D3(BJ)": 18.2, "r²SCAN-D4": 8.1, "LC-ωPBE-D3(BJ)": 20.9, "ωB97M-V in C-PCM": 25.2}, "energy_without_thermal_terms_by_ωB97M-V_kJ_per_mol": -48.9, "centre": "Si2", "centre's_charge": 1.89, "centre's_neighbours": [{"atoms": "Si2–N5", "group": "NH₃, which leaves", "length_ang": 1.866, "bond_order": 0.5, "charge": -0.78, "hydrogen_bonds_accepted": 0}, {"atoms": "Si2–O1", "group": "OH", "length_ang": 1.616, "bond_order": 0.81, "charge": -0.94, "hydrogen_bonds_accepted": 0, "angle_from_the_leaving_atom": 98}, {"atoms": "Si2–O3", "group": "OH", "length_ang": 1.623, "bond_order": 0.79, "charge": -0.94, "hydrogen_bonds_accepted": 0, "angle_from_the_leaving_atom": 97}, {"atoms": "Si2–O4", "group": "OH", "length_ang": 1.617, "bond_order": 0.8, "charge": -0.94, "hydrogen_bonds_accepted": 0, "angle_from_the_leaving_atom": 97}, {"atoms": "Si2–O8", "group": "O(P)", "length_ang": 2.63, "bond_order": 0.13, "charge": -1.07, "hydrogen_bonds_accepted": 1, "angle_from_the_leaving_atom": 179}]}, {"point": "intermediate 1", "what": "an adduct", "molecules": "SiH₇PNO₇⁻ + 3 H₂O", "free_energy_at_25_C_kJ_per_mol": {"ωB97M-V": -35.3, "PBE0-D3(BJ)": -36.2, "r²SCAN-D4": -41.9, "LC-ωPBE-D3(BJ)": -38.5, "ωB97M-V in C-PCM": -33.6}, "energy_without_thermal_terms_by_ωB97M-V_kJ_per_mol": -108.5, "centre": "Si2", "centre's_charge": 1.85, "centre's_neighbours": [{"atoms": "Si2–N5", "group": "NH₃, which leaves", "length_ang": 1.977, "bond_order": 0.41, "charge": -0.77, "hydrogen_bonds_accepted": 0}, {"atoms": "Si2–O1", "group": "OH", "length_ang": 1.662, "bond_order": 0.72, "charge": -0.95, "hydrogen_bonds_accepted": 0, "angle_from_the_leaving_atom": 86}, {"atoms": "Si2–O3", "group": "OH", "length_ang": 1.665, "bond_order": 0.72, "charge": -0.95, "hydrogen_bonds_accepted": 0, "angle_from_the_leaving_atom": 86}, {"atoms": "Si2–O4", "group": "OH", "length_ang": 1.678, "bond_order": 0.69, "charge": -0.93, "hydrogen_bonds_accepted": 0, "angle_from_the_leaving_atom": 85}, {"atoms": "Si2–O10", "group": "O(P)", "length_ang": 1.775, "bond_order": 0.54, "charge": -1.0, "hydrogen_bonds_accepted": 0, "angle_from_the_leaving_atom": 177}]}, {"point": "saddle 2", "what": "Between the two ends of its descents, Si2–N5 breaks.", "unstable_mode_per_cm": "106i", "that_mode_mostly_changes": ["Si2–N5"], "free_energy_at_25_C_kJ_per_mol": {"ωB97M-V": -8.6, "PBE0-D3(BJ)": -7.4, "r²SCAN-D4": -14.0, "LC-ωPBE-D3(BJ)": -5.0, "ωB97M-V in C-PCM": -10.2}, "energy_without_thermal_terms_by_ωB97M-V_kJ_per_mol": -79.4, "centre": "Si2", "centre's_charge": 1.91, "centre's_neighbours": [{"atoms": "Si2–N5", "group": "NH₃, which leaves", "length_ang": 2.647, "bond_order": 0.15, "charge": -0.83, "hydrogen_bonds_accepted": 0}, {"atoms": "Si2–O1", "group": "OH", "length_ang": 1.647, "bond_order": 0.73, "charge": -0.9, "hydrogen_bonds_accepted": 1, "angle_from_the_leaving_atom": 77}, {"atoms": "Si2–O3", "group": "OH", "length_ang": 1.65, "bond_order": 0.72, "charge": -0.88, "hydrogen_bonds_accepted": 1, "angle_from_the_leaving_atom": 80}, {"atoms": "Si2–O4", "group": "OH", "length_ang": 1.636, "bond_order": 0.76, "charge": -0.9, "hydrogen_bonds_accepted": 0, "angle_from_the_leaving_atom": 80}, {"atoms": "Si2–O8", "group": "O(P)", "length_ang": 1.67, "bond_order": 0.66, "charge": -1.0, "hydrogen_bonds_accepted": 0, "angle_from_the_leaving_atom": 180}]}, {"point": "the products' complex", "molecules": "SiH₃PO₇²⁻ + NH₄⁺ + 3 H₂O", "free_energy_at_25_C_kJ_per_mol": {"ωB97M-V": -49.7, "PBE0-D3(BJ)": -59.5, "r²SCAN-D4": -65.9, "LC-ωPBE-D3(BJ)": -54.4, "ωB97M-V in C-PCM": -47.8}, "energy_without_thermal_terms_by_ωB97M-V_kJ_per_mol": -118.5, "centre": "Si2", "centre's_charge": 1.93, "centre's_neighbours": [{"atoms": "Si2–N5", "group": "NH₄, which leaves", "length_ang": 3.761, "bond_order": 0, "charge": -0.62, "hydrogen_bonds_accepted": 0}, {"atoms": "Si2–O1", "group": "OH", "length_ang": 1.623, "bond_order": 0.79, "charge": -0.95, "hydrogen_bonds_accepted": 0}, {"atoms": "Si2–O3", "group": "OH", "length_ang": 1.64, "bond_order": 0.74, "charge": -0.93, "hydrogen_bonds_accepted": 1}, {"atoms": "Si2–O4", "group": "OH", "length_ang": 1.636, "bond_order": 0.75, "charge": -0.92, "hydrogen_bonds_accepted": 0}, {"atoms": "Si2–O8", "group": "O(P)", "length_ang": 1.64, "bond_order": 0.71, "charge": -1.01, "hydrogen_bonds_accepted": 0}]}], "barrier": {"at_25_C_kJ_per_mol": {"ωB97M-V": 26.6, "PBE0-D3(BJ)": 28.8, "r²SCAN-D4": 27.9, "LC-ωPBE-D3(BJ)": 33.6, "ωB97M-V in C-PCM": 25.2}, "range_over_the_methods_kJ_per_mol": 8.4, "that_range_as_percent_of_ωB97M-V's_barrier": 32, "by_ωB97M-V_it_runs": "from intermediate 1 to saddle 2", "its_parts_by_ωB97M-V_kJ_per_mol": {"energy_in_a_vacuum": 62.5, "the_continuum": -33.4, "zero_point_energy": -4.7, "thermal_enthalpy": -0.6, "minus_T_times_entropy": 2.9}, "the_same_rise_by_the_structures'_B3LYP-D4_kJ_per_mol": 22.2}, "rates": [{"celsius": 25, "barrier_by_ωB97M-V_kJ_per_mol": 26.6, "log10_of_the_rate_per_second_with_1_mol_per_L_of_etchant": {"ωB97M-V": 8.1, "PBE0-D3(BJ)": 7.7, "r²SCAN-D4": 7.9, "LC-ωPBE-D3(BJ)": 6.9, "ωB97M-V in C-PCM": 8.4}}, {"celsius": 80, "barrier_by_ωB97M-V_kJ_per_mol": 33.2, "log10_of_the_rate_per_second_with_1_mol_per_L_of_etchant": {"ωB97M-V": 8.0, "PBE0-D3(BJ)": 8.5, "r²SCAN-D4": 8.7, "LC-ωPBE-D3(BJ)": 7.8, "ωB97M-V in C-PCM": 7.5}}, {"celsius": 160, "barrier_by_ωB97M-V_kJ_per_mol": 49.7, "log10_of_the_rate_per_second_with_1_mol_per_L_of_etchant": {"ωB97M-V": 7.0, "PBE0-D3(BJ)": 7.4, "r²SCAN-D4": 8.6, "LC-ωPBE-D3(BJ)": 7.1, "ωB97M-V in C-PCM": 6.6}}], "net_reaction": {"about": "That bond's reaction with the neutral reagent, between separate molecules in the continuum with no explicit water, each at 1 mol/L but for water, which is pure. Against eight measured equilibria, ωB97M-V's net reactions are 28 kJ/mol (109%) too favourable for the four in which HF replaces a borate's OH, and 6 (47%) off on average for the rest.", "smiles": "N[Si](O)(O)O + O=P(O)(O)O >> N + O=P(O)(O)O[Si](O)(O)O", "free_energy_at_25_C_kJ_per_mol": {"ωB97M-V": -37.0, "PBE0-D3(BJ)": -35.3, "r²SCAN-D4": -38.9, "LC-ωPBE-D3(BJ)": -35.6, "CCSD(T)": -39.1, "ωB97M-V in C-PCM": -44.4}, "energy_without_thermal_terms_by_ωB97M-V_kJ_per_mol": -47.6}, "other_saddles_or_held_points": {"about": "These are the structures' own B3LYP-D4 energies, with no thermal terms, above the reactants' complex. None is on the paths above.", "list": [{"between": ["intermediate 1", "an adduct"], "is_a_saddle": true, "energy_kJ_per_mol": 46.1, "changing_bonds_ang": ["O–H 1.37", "O–H 1.13", "O–H 1.30", "O–H 1.09"]}]}, "starts_in_the_search": 10011, "series": ["Si–NH₂, with NH₂ or OH on the centre, in which what changes is the number of OH groups on the centre", "Si(OH)₃ bound to N, in which what changes is the group that leaves", "M(OH)₃–NH₂, in which what changes is the element M", "Si(OH)₃–NH₂ with each etchant"], "structures_ang": {"the separate cluster": ["N -0.417 1.092 0.897", "Si 0.075 -0.104 -0.197", "O 1.586 -0.743 -0.027", "O -1.065 -1.280 -0.042", "O 0.206 0.508 -1.717", "H -0.840 0.843 1.788", "H 0.068 1.985 0.951", "H 1.810 -1.150 0.822", "H -0.874 -2.156 -0.409", "H -0.549 1.004 -2.066"], "the reactants' complex": ["O -1.080 1.034 0.970", "Si -2.030 0.408 -0.115", "O -2.220 -1.208 -0.100", "O -3.546 1.011 -0.273", "N -1.245 0.740 -1.762", "O 0.161 -2.180 0.508", "P 0.836 -1.869 1.839", "O 0.093 -0.633 2.516", "O 2.333 -1.375 1.556", "O 0.923 -2.981 2.835", "O 0.984 2.566 0.357", "O 2.640 0.483 -0.297", "O 0.925 -1.073 -1.792", "H -0.355 0.039 1.879", "H -1.379 -1.692 0.154", "H -3.685 1.956 -0.106", "H -1.879 0.555 -2.549", "H -0.927 1.712 -1.860", "H -0.409 0.123 -1.895", "H 2.430 -0.640 0.873", "H 0.182 2.026 0.620", "H 1.258 3.027 1.164", "H 2.129 0.015 -0.994", "H 2.085 1.269 -0.061", "H 1.081 -1.720 -2.496", "H 0.694 -1.592 -0.971"], "saddle 1": ["O -0.273 1.483 0.774", "Si 1.031 1.277 -0.158", "O 2.227 0.327 0.389", "O 0.912 1.486 -1.757", "N 1.860 2.906 0.214", "O -2.456 -0.895 -1.676", "P -1.591 -1.212 -0.474", "O -0.093 -1.032 -0.729", "O -1.862 -2.800 -0.200", "O -1.994 -0.465 0.810", "O 1.437 -2.124 1.153", "O -0.595 -1.399 2.959", "O -0.948 0.493 -3.374", "H -0.973 0.755 0.840", "H 2.021 -0.585 0.731", "H 0.212 1.048 -2.322", "H 2.758 3.010 -0.274", "H 1.282 3.707 -0.068", "H 2.057 3.021 1.215", "H -1.379 -3.131 0.576", "H 0.847 -1.917 0.379", "H 0.832 -1.970 1.914", "H -1.166 -1.072 2.215", "H -1.101 -2.117 3.368", "H -1.570 -0.023 -2.783", "H -1.474 1.229 -3.721"], "intermediate 1": ["O -0.188 -2.567 -0.328", "Si 0.671 -1.180 -0.016", "O 1.213 -0.248 -1.284", "O 1.281 -0.918 1.525", "N 2.294 -2.274 -0.295", "O -2.919 0.351 -0.890", "P -1.625 0.915 -0.361", "O -0.756 1.643 -1.375", "O -2.018 1.905 0.835", "O -0.770 -0.202 0.329", "O 1.219 3.212 -0.410", "O -2.940 -2.320 -0.541", "O 0.171 2.817 2.066", "H -1.169 -2.469 -0.368", "H 0.614 0.506 -1.492", "H 0.718 -0.334 2.055", "H 3.152 -1.728 -0.178", "H 2.349 -3.059 0.360", "H 2.321 -2.671 -1.238", "H -1.224 2.256 1.336", "H 0.504 2.650 -0.814", "H 2.043 2.738 -0.597", "H -2.999 -1.340 -0.703", "H -3.250 -2.732 -1.361", "H 0.690 2.971 1.234", "H 0.616 2.080 2.511"], "saddle 2": ["O -0.719 1.222 -0.080", "Si 0.161 0.538 -1.293", "O 1.469 -0.344 -0.811", "O 0.317 1.388 -2.682", "N 1.721 2.497 -0.435", "O -3.106 -1.727 -2.249", "P -2.054 -1.525 -1.211", "O -0.834 -0.690 -1.835", "O -1.407 -2.949 -0.890", "O -2.452 -0.825 0.076", "O 0.692 -2.621 0.702", "O -1.033 -1.325 2.399", "O 0.238 1.198 2.523", "H -1.500 0.641 0.126", "H 2.229 0.154 -0.478", "H 0.920 2.144 -2.665", "H 2.610 2.719 -0.891", "H 1.156 3.349 -0.470", "H 1.932 2.342 0.554", "H -0.603 -2.898 -0.286", "H 0.170 -2.186 1.424", "H 1.101 -1.871 0.221", "H -1.601 -1.158 1.609", "H -0.587 -0.464 2.559", "H 1.200 1.082 2.503", "H -0.020 1.309 1.579"], "the products' complex": ["O -0.612 1.720 1.660", "Si 0.553 1.447 0.563", "O 1.794 0.547 1.148", "O 1.148 2.921 0.178", "N 2.971 -0.866 -1.154", "O -0.956 -1.476 0.039", "P -0.628 -0.725 -1.258", "O -0.052 0.740 -0.787", "O -1.854 -0.416 -2.096", "O 0.507 -1.372 -2.041", "O 0.988 -1.912 1.779", "O -3.838 0.895 -0.875", "O -2.655 0.027 1.498", "H -2.087 -0.638 1.023", "H 1.557 -0.360 1.497", "H 1.940 2.973 -0.377", "H 2.001 -1.107 -1.551", "H 3.510 -0.318 -1.832", "H 3.489 -1.721 -0.928", "H -1.419 1.126 1.650", "H 0.221 -1.837 1.136", "H 0.583 -2.012 2.653", "H -3.098 0.434 -1.366", "H -3.693 1.840 -1.029", "H 2.830 -0.310 -0.293", "H -3.200 0.400 0.765"]}, "run_times": ["search by a learned potential (OrbMol-v2) plus a model of solvation (26 atoms): 649 s on 32 vCPUs (AMD EPYC).", "convergence of saddles, with the descents to their ends, by B3LYP-D4 in C-PCM water, in PySCF, 4 runs (26 atoms): 621 to 1,065 s each on 8 vCPUs (AMD EPYC, Intel Xeon).", "relaxation of the lowest candidates by B3LYP-D4 in C-PCM water, in PySCF, 4 runs (14 to 26 atoms): 173 to 592 s each on 8 vCPUs (AMD EPYC, Intel Xeon).", "vibrations by B3LYP-D4 in C-PCM water, in PySCF, 8 runs (14 to 26 atoms): 196 to 1,070 s each on 16 vCPUs (AMD EPYC, Intel Xeon).", "def2-TZVPD single points in PySCF, in four functionals in SMD water, and in ωB97M-V also in C-PCM and a vacuum, 6 runs (26 atoms): 517 to 905 s each on 8 vCPUs (AMD EPYC).", "search by a learned potential (OrbMol-v2) plus a model of solvation, 3 runs (4 to 10 atoms): 14 to 237 s each on 4 vCPUs (AMD EPYC).", "relaxation of the lowest candidates by B3LYP-D4 in C-PCM water, in PySCF, 4 runs (4 to 16 atoms): 19 to 199 s each on 4 vCPUs (AMD EPYC, Intel Xeon).", "vibrations by B3LYP-D4 in C-PCM water, in PySCF, 3 runs (4 to 10 atoms): 12 to 106 s each on 4 vCPUs (AMD EPYC).", "search by a learned potential (OrbMol-v2) plus a model of solvation, 2 runs (14 to 16 atoms): 189 to 438 s each on 16 vCPUs (AMD EPYC).", "def2-TZVPD single points in PySCF, in four functionals in SMD water, and in ωB97M-V also in C-PCM and a vacuum, 5 runs (4 to 16 atoms): 14 to 262 s each on 4 vCPUs (AMD EPYC)."]}